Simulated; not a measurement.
{"material": "amorphous Si₆₃Zn₃₇ oxide", "nominal_atomic_percent": {"O": 61.98, "Si": 23.95, "Zn": 14.07}, "how_its_cells_were_made": "The learned potential PET-MAD-S 1.6 cooled 6 melts of about 100 atoms (starting temperature 3700 to 4100 K) at 82 to 90 K/ps, with its pressure corrected to DFT's, to 45% of their starting temperature, and then to 300 K in a few ps. VASP, in r²SCAN+rVV10 without spin, then relaxed each glass's atoms and volume at 0 K. Springs kept the hot anions from pairing. So fast a quench leaves more disorder than a real glass has, and the composition may really crystallise or unmix.", "cell": "Number 4 of 6. One cell's values scatter about the glass's.", "atoms_in_the_cell": {"O": 62, "Si": 24, "Zn": 14}, "structure": {"method": "A learned potential's quench, last relaxed in r²SCAN+rVV10 by our DFT code.", "cubic_cell_side_angstrom": 11.073, "positions_angstrom": {"O": [[2.76, 6.14, 10.71], [10.68, 2.01, 10.37], [7.34, 7.62, 1.05], [0.47, 6.81, 0.85], [3.48, 3.25, 0.97], [2.69, 10.72, 0.54], [2.62, 1.27, 4.32], [2.03, 5.19, 1.93], [7.32, 1.01, 3.0], [10.97, 1.32, 4.24], [7.69, 5.18, 1.74], [4.79, 9.83, 10.34], [8.1, 1.12, 10.45], [2.45, 5.84, 5.62], [1.38, 2.74, 2.63], [3.62, 3.81, 3.55], [1.47, 8.84, 9.55], [6.38, 3.27, 4.06], [0.86, 4.25, 10.83], [8.87, 5.61, 8.09], [4.71, 1.29, 10.84], [1.52, 8.06, 6.8], [0.91, 7.47, 4.37], [9.56, 8.95, 0.11], [7.2, 9.08, 9.99], [6.74, 0.22, 7.6], [1.32, 3.2, 5.4], [8.83, 3.21, 0.71], [3.11, 0.22, 9.05], [7.02, 3.66, 7.67], [10.81, 3.95, 8.45], [10.82, 9.95, 5.41], [9.57, 0.82, 1.49], [7.5, 10.14, 1.29], [3.31, 5.99, 8.09], [3.27, 10.01, 5.29], [8.34, 5.38, 5.22], [0.1, 6.49, 9.12], [7.42, 4.75, 10.14], [8.16, 10.26, 5.59], [9.27, 10.18, 3.27], [3.64, 2.02, 7.18], [9.34, 0.88, 7.28], [7.08, 7.03, 3.62], [5.17, 7.25, 10.4], [6.31, 6.1, 8.18], [4.8, 6.96, 6.13], [5.3, 6.07, 2.0], [7.29, 7.63, 6.24], [4.54, 4.38, 6.35], [11.04, 5.91, 6.54], [7.51, 1.71, 5.55], [6.09, 3.33, 0.87], [1.28, 9.92, 2.69], [2.93, 8.28, 1.84], [9.24, 7.94, 4.69], [1.81, 2.49, 9.05], [4.72, 3.69, 9.7], [1.36, 0.47, 7.27], [5.18, 0.87, 4.6], [5.53, 8.56, 8.09], [3.9, 10.61, 2.79]], "Si": [[3.79, 11.07, 10.48], [4.74, 2.88, 0.03], [1.25, 2.19, 4.18], [10.5, 5.51, 8.04], [8.02, 8.9, 0.37], [0.49, 3.19, 9.66], [5.62, 8.62, 9.7], [6.87, 6.53, 2.12], [1.45, 5.59, 0.43], [2.63, 3.72, 2.29], [7.96, 0.48, 6.59], [6.01, 7.35, 7.13], [8.32, 0.01, 2.27], [6.52, 1.67, 4.24], [7.46, 4.98, 8.52], [7.51, 4.11, 0.55], [2.73, 9.89, 1.94], [8.01, 6.9, 4.96], [3.77, 5.79, 6.54], [9.38, 9.54, 4.82], [2.47, 1.36, 8.07], [3.75, 0.1, 4.32], [9.31, 1.78, 0.12], [1.14, 6.79, 5.83]], "Zn": [[5.33, 4.4, 2.99], [1.56, 9.33, 4.98], [3.22, 3.21, 5.53], [1.97, 7.16, 8.79], [11.01, 8.07, 10.42], [4.03, 7.09, 0.91], [7.43, 3.85, 5.73], [4.4, 5.6, 9.62], [11.02, 0.13, 2.74], [5.12, 3.1, 7.82], [1.42, 9.74, 7.94], [7.45, 11.04, 9.25], [10.85, 0.79, 6.17], [1.2, 7.43, 2.52]]}}, "density": {"method": "The volume that VASP's r²SCAN+rVV10 gave after the learned potential's quench.", "known_error": "It was 4% from the measured density (root mean square) in 45 oxide glasses and dense films.", "g_per_cm3": 3.16}, "thermal_conductivity": {"method": "Calculated by the harmonic theory of Allen and Feldman, in r²SCAN+rVV10 without spin, by our plane-wave PAW DFT code. That relaxed the cell's atoms again at its volume, to 0.003 eV/Å, and found its force constants by perturbation theory, at 500 eV and Γ. They were interpolated to 4×4×4 wavevectors, with the long-ranged forces of the Born charges. A mode's diffusivity sums its couplings to the others by the heat flux, and we gave that sum's delta function a Gaussian's standard deviation of 1.4 meV, which is four spacings of the lower half of the modes. The modes have Bose–Einstein statistics, and the structure is frozen at every temperature. Anharmonicity, the long free paths of sound waves, any electrons' heat and a film's interfaces are left out.", "known_error": "It usually reads low, and it failed its check on films. For about 55 bulk oxide glasses at room temperature, it gave a median 0.8 of the measured value, and 0.65 to 1.1 for eight in ten. About a quarter of those were measured as diffusivities, which we multiplied by our own heat capacities. For 19 oxide and nitride films the median was 0.8 too, but that range was 0.5 to 1.6, and it predicted the changes between one laboratory's films no better than assuming none. In–Zn and In–Ga–Zn oxides read 0.45 to 0.75, and no oxide of Hf or Zr could be checked. Other temperatures are nearly unchecked, and the cold values can be much lower still, as Si₃N₄'s was at 100 K.", "at_300_k_w_per_m_k": 0.719, "along_x_y_and_z_at_300_k_w_per_m_k": [0.691, 0.751, 0.715], "by_temperature_w_per_m_k": {"100 K": 0.389, "150 K": 0.518, "200 K": 0.607, "250 K": 0.671, "300 K": 0.719, "400 K": 0.786, "500 K": 0.828, "600 K": 0.855}}, "dielectric_response": {"method": "Perturbation theory in r²SCAN+rVV10 by our DFT code, on a shifted 2×2×2 mesh, with the ions' part from the harmonic modes at Γ. One soft mode can dominate that part in a cell.", "known_error": "These weren't themselves checked against measurements. In 356 oxide cells both constants were a median 2% above those of a method in VASP, whose static constant erred by about 25% against measured oxides. That one was 1.6 to 1.8 times too high for five of nine films with much La or Zr, and only 0.4 to 0.6 of the four highest measured constants, those of Nb₂O₅, SrTa₂O₆, LaLuO₃ and a bismuth borate.", "electronic_dielectric_constant": 2.55, "static_dielectric_constant": 8.25, "mean_born_charges_e": {"O": -1.7, "Si": 3.23, "Zn": 2.0}}, "run_times": ["r²SCAN+rVV10 relaxation, perturbation theory with a field and Allen–Feldman sums in our DFT code (100 atoms): 456 s on 16 vCPUs (AMD EPYC)."]}